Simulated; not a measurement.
{"material": "amorphous SiO₂/largely crystalline HfO₂ with an oxide layer of 75% Be and 25% Ca", "family": "dipole layers between amorphous silica and largely crystalline hafnia", "design": {"dopant": "Be", "codopant": "Ca", "share": 25}, "added_cations_1e14_per_cm2": {"Be": 5.44, "Ca": 1.81}, "method": "Learned potentials made this structure. NEP89 quenched the two films, and PET-MAD relaxed them, and then, with every mass set to 25 u, melted the middle of the stack at 5000 K, held it at 3200 K for 4.5 ps, cooled it to 1400 K in 9 ps and then to 100 K, and relaxed it. r²SCAN at 500 eV (PAW, Γ point, dipole correction) then relaxed it for up to 12 steps, towards 0.12 eV/Å. Atoms tagged 0 stayed where the potentials put them, and those tagged 2 moved as one body. The undoped stacks' and crystalline oxides' values were calculated beforehand in the DFT code, with the same PAW files. A threshold shift is the vacuum step of a blank, which is the same stack with a layer of HfO₂, less this stack's.", "check_against_measurements": "This method missed its check: for six elements, differences between mean shifts were 0.32 V off, where 0.25 was allowed and predicting no change gives 0.44. That supports a large change's direction, and not its size. The other quantities are unchecked. No measured shift was compared for Be. No measured shift was compared for Ca.", "limits": "There is no silicon channel, gate metal or fixed charge, and the layer was put at the interface by hand. The potentials have no explicit long-range electrostatics. PET-MAD's energies favour large dipoles more than r²SCAN's do, so it probably exaggerates differences between layers. The slab's free faces can set its gap. The melt's height is fixed by an assumed volume for each oxide, which the added thickness mostly repeats.", "note": "This is one small glass. Its step scatters from glass to glass by 0.6 to 1.2 V, depending on the layer, so only the mean of many is a prediction. A state's shares are as the DFT code divides it among the atoms, and another division would give other shares.", "zero_of_the_shifts": "The blank only adds HfO₂ to HfO₂, which should shift nothing, yet its vacuum step lies 0.26 ± 0.05 V from that of the stack with no layer, for an unknown cause. So the zero of these shifts is unsure by about that much, and those from the blank were mostly more negative than the measured ones. This layer's mean shift is negative from the blank and positive from the stack with no layer, so the calculation doesn't show which way it moves a threshold.", "threshold_shift_of_all_cells_V": {"mean": -0.222, "standard_error": 0.069, "cells": 128, "mean_from_the_stack_with_no_layer": 0.042}, "r2SCAN": {"vacuum_step_hafnia_less_silica_eV": -1.696, "slab_gap_eV": 3.222, "highest_filled_state_shares": {"O": 0.93, "Si": 0.0, "Hf": 0.04, "Be": 0.02, "Ca": 0.01}, "lowest_empty_state_shares": {"O": 0.41, "Si": 0.0, "Hf": 0.59, "Be": 0.0, "Ca": 0.0}, "threshold_shift_V": 0.019, "largest_force_left_eV_per_angstrom": 0.084, "dopants": {"Be": {"effective_coordination_number": 3.37, "oxygen_bond_angstrom": 1.6, "share_of_its_oxygens_on_Si": 0.1, "share_of_its_oxygens_on_Hf": 0.95}, "Ca": {"effective_coordination_number": 4.51, "oxygen_bond_angstrom": 2.34, "share_of_its_oxygens_on_Si": 0.18, "share_of_its_oxygens_on_Hf": 0.82}}, "Si_O_Si_bridges": 45, "oxygens_on_one_Si": 6, "O_O_bonds": 0}, "structure_from_the_learned_potentials": {"cell_angstrom": [10.5, 10.5, 28.0], "elements": "O O O O Si O O Si Si Si O O Si O O O O Si Si O O O O O Si Si O Si O O O O O Si Si Si O Si Si Si Si O O O O O O Si O O O O O O O O O O Si Si Si O O Si O O Si O O O Si O O O Hf O O Hf O O O Hf O O Hf O Hf Hf O O O O Hf Hf Hf O O O Hf Hf O O O O O O O Hf Hf Hf Hf O O Hf Hf O O O O Hf O O Hf Hf O Hf O Hf O O O Hf O O O O O O Hf O O O O O Be Ca Be O Be Be O O Be Ca O O O O Be O", "tags": "0100101111100111011011101001101010000000011100100110101000010000011011102121121212222122211211122112222222111111122211111211211212121212222212111111111111111111", "positions_angstrom": [[6.782, 2.084, 7.608], [9.068, 8.306, 10.867], [2.41, 1.189, 8.406], [6.141, 0.869, 5.369], [0.999, 6.326, 12.491], [6.708, 7.78, 6.637], [5.077, 6.976, 12.471], [8.856, 0.801, 11.912], [10.35, 5.094, 9.931], [3.93, 6.164, 13.325], [4.166, 0.496, 17.029], [4.824, 8.987, 5.49], [7.979, 6.825, 7.055], [5.246, 2.445, 12.154], [4.915, 0.107, 12.854], [0.868, 5.951, 10.891], [10.348, 5.186, 8.29], [2.34, 0.478, 9.859], [8.334, 7.201, 9.946], [9.706, 1.882, 8.011], [1.039, 1.142, 10.611], [8.159, 7.881, 13.519], [8.88, 5.713, 10.292], [5.014, 4.557, 7.806], [5.688, 0.947, 11.652], [10.426, 5.354, 6.675], [1.465, 5.712, 6.223], [0.576, 2.449, 11.504], [2.097, 9.408, 9.465], [2.702, 5.34, 8.501], [0.052, 3.576, 10.462], [10.083, 3.88, 6.119], [9.742, 2.048, 12.469], [9.359, 0.531, 8.845], [7.016, 2.098, 5.996], [4.957, 0.007, 6.097], [5.346, 5.989, 5.547], [6.513, 0.741, 8.466], [1.21, 9.049, 8.129], [5.143, 7.518, 6.157], [9.977, 2.309, 6.465], [6.816, 7.321, 10.455], [9.445, 10.004, 12.736], [1.822, 2.674, 12.478], [9.336, 6.486, 6.18], [7.905, 10.429, 8.484], [3.509, 0.671, 10.928], [2.366, 6.455, 7.374], [0.948, 1.643, 6.13], [6.153, 4.842, 11.4], [6.0, 0.893, 10.03], [7.331, 5.355, 7.244], [0.187, 7.707, 12.794], [8.602, 1.874, 5.656], [4.056, 3.718, 10.218], [1.222, 7.476, 7.919], [6.362, 3.542, 5.596], [3.753, 7.246, 7.02], [2.174, 0.802, 6.81], [5.694, 6.395, 11.095], [5.979, 4.816, 6.525], [10.334, 9.829, 8.404], [5.356, 10.391, 7.694], [4.13, 4.898, 9.122], [1.809, 9.721, 6.782], [2.513, 6.74, 12.84], [4.838, 3.893, 11.649], [3.577, 0.885, 5.989], [9.121, 0.817, 10.373], [4.598, 6.238, 9.911], [9.255, 8.346, 12.477], [8.545, 7.534, 8.375], [7.748, 5.693, 20.805], [8.99, 4.843, 15.996], [2.496, 6.812, 21.101], [2.422, 4.683, 18.837], [2.292, 3.82, 15.734], [9.498, 1.561, 21.103], [3.418, 1.383, 14.759], [7.746, 8.219, 20.613], [5.86, 2.027, 15.6], [4.246, 4.228, 22.201], [4.238, 2.972, 20.618], [5.996, 8.185, 22.564], [2.496, 1.563, 21.103], [3.99, 4.608, 12.815], [5.998, 6.811, 21.096], [4.245, 9.478, 22.199], [2.499, 5.378, 22.631], [7.86, 10.103, 17.086], [2.747, 1.677, 19.026], [0.743, 8.219, 20.615], [7.558, 8.717, 18.525], [9.666, 0.523, 17.235], [3.931, 10.105, 18.76], [5.999, 5.377, 22.625], [0.744, 2.969, 20.62], [6.605, 6.835, 18.913], [2.82, 0.967, 12.92], [5.997, 1.561, 21.101], [9.497, 2.934, 22.573], [2.494, 8.185, 22.571], [5.996, 0.125, 22.628], [2.497, 0.127, 22.629], [4.246, 0.446, 20.809], [7.746, 2.969, 20.617], [7.875, 3.597, 17.934], [2.668, 1.929, 16.538], [5.081, 10.447, 15.082], [3.491, 5.447, 16.774], [7.659, 5.698, 17.613], [3.827, 7.303, 17.189], [7.297, 1.008, 12.192], [0.746, 9.474, 22.2], [7.747, 9.473, 22.198], [9.497, 0.124, 22.63], [4.003, 3.323, 17.61], [6.273, 1.869, 18.984], [3.574, 9.053, 15.122], [7.842, 8.866, 15.311], [1.476, 6.248, 16.384], [7.747, 0.444, 20.811], [0.514, 4.829, 15.497], [5.941, 2.93, 17.281], [9.496, 8.182, 22.567], [0.473, 4.369, 18.969], [5.846, 4.959, 16.929], [7.748, 4.227, 22.198], [9.816, 9.34, 18.62], [9.495, 5.376, 22.627], [5.779, 9.494, 18.839], [0.747, 4.226, 22.204], [9.27, 1.671, 18.993], [5.995, 2.936, 22.569], [8.134, 7.508, 16.91], [0.747, 0.442, 20.81], [0.748, 5.691, 20.811], [2.495, 2.936, 22.575], [9.498, 6.81, 21.098], [4.238, 8.221, 20.615], [9.535, 5.774, 18.944], [4.245, 5.695, 20.81], [9.909, 9.628, 15.374], [0.462, 5.209, 13.526], [9.08, 3.414, 16.785], [1.751, 8.675, 16.309], [4.438, 7.876, 15.781], [4.138, 6.257, 14.92], [3.395, 3.208, 19.065], [0.708, 9.089, 19.213], [5.875, 8.565, 15.706], [1.14, 0.729, 16.741], [7.85, 2.461, 19.073], [7.634, 2.118, 14.351], [2.145, 9.199, 18.639], [1.387, 10.388, 13.516], [8.944, 2.026, 16.096], [7.067, 10.49, 14.542], [0.048, 10.083, 14.064], [0.179, 3.551, 17.257]]}, "structure_after_r2SCAN": {"cell_angstrom": [10.5, 10.5, 28.0], "elements": "O O O O Si O O Si Si Si O O Si O O O O Si Si O O O O O Si Si O Si O O O O O Si Si Si O Si Si Si Si O O O O O O Si O O O O O O O O O O Si Si Si O O Si O O Si O O O Si O O O Hf O O Hf O O O Hf O O Hf O Hf Hf O O O O Hf Hf Hf O O O Hf Hf O O O O O O O Hf Hf Hf Hf O O Hf Hf O O O O Hf O O Hf Hf O Hf O Hf O O O Hf O O O O O O Hf O O O O O Be Ca Be O Be Be O O Be Ca O O O O Be O", "tags": "0100101111100111011011101001101010000000011100100110101000010000011011102121121212222122211211122112222222111111122211111211211212121212222212111111111111111111", "positions_angstrom": [[6.782, 2.084, 7.608], [9.152, 8.43, 10.806], [2.41, 1.189, 8.406], [6.141, 0.869, 5.369], [1.263, 6.488, 12.372], [6.708, 7.78, 6.637], [5.301, 7.062, 12.373], [9.079, 0.956, 11.903], [10.517, 5.183, 9.926], [4.159, 6.324, 13.264], [4.674, 0.75, 16.945], [4.824, 8.987, 5.49], [7.979, 6.825, 7.055], [5.27, 2.493, 12.119], [5.254, 0.161, 12.787], [1.099, 6.076, 10.787], [10.348, 5.186, 8.29], [2.37, 0.456, 9.855], [8.452, 7.252, 9.949], [9.706, 1.882, 8.011], [1.108, 1.197, 10.591], [8.444, 8.029, 13.488], [9.076, 5.818, 10.377], [5.014, 4.557, 7.806], [5.981, 1.088, 11.663], [10.426, 5.354, 6.675], [1.465, 5.712, 6.223], [0.826, 2.54, 11.477], [2.088, 9.396, 9.466], [2.702, 5.34, 8.501], [0.276, 3.684, 10.473], [10.083, 3.88, 6.119], [9.994, 2.178, 12.458], [9.359, 0.531, 8.845], [7.016, 2.098, 5.996], [4.957, 0.007, 6.097], [5.346, 5.989, 5.547], [6.513, 0.741, 8.466], [1.21, 9.049, 8.129], [5.143, 7.518, 6.157], [9.977, 2.309, 6.465], [6.919, 7.328, 10.371], [9.697, 10.14, 12.669], [2.115, 2.726, 12.396], [9.336, 6.486, 6.18], [7.905, 10.429, 8.484], [3.572, 0.594, 10.876], [2.366, 6.455, 7.374], [0.948, 1.643, 6.13], [6.224, 4.845, 11.284], [6.11, 0.965, 10.043], [7.331, 5.355, 7.244], [0.431, 7.863, 12.628], [8.602, 1.874, 5.656], [4.042, 3.752, 10.242], [1.222, 7.476, 7.919], [6.362, 3.542, 5.596], [3.753, 7.246, 7.02], [2.174, 0.802, 6.81], [5.796, 6.41, 10.99], [5.979, 4.816, 6.525], [10.334, 9.829, 8.404], [5.356, 10.391, 7.694], [4.13, 4.898, 9.122], [1.809, 9.721, 6.782], [2.761, 6.94, 12.761], [4.89, 3.957, 11.631], [3.577, 0.885, 5.989], [9.188, 0.874, 10.358], [4.644, 6.256, 9.862], [9.48, 8.482, 12.386], [8.545, 7.534, 8.375], [8.269, 5.966, 20.663], [9.464, 5.077, 15.896], [3.017, 7.085, 20.96], [2.938, 4.957, 18.712], [2.747, 4.04, 15.653], [10.019, 1.834, 20.961], [3.818, 1.559, 14.669], [8.267, 8.492, 20.471], [6.284, 2.327, 15.469], [4.767, 4.502, 22.06], [4.759, 3.245, 20.477], [6.517, 8.458, 22.423], [3.017, 1.836, 20.961], [4.141, 4.743, 12.815], [6.519, 7.084, 20.955], [4.766, 9.751, 22.058], [3.02, 5.651, 22.49], [8.316, 10.372, 16.994], [3.228, 1.973, 18.893], [1.264, 8.492, 20.474], [8.071, 8.962, 18.408], [10.135, 0.77, 17.112], [4.464, 10.312, 18.656], [6.52, 5.65, 22.484], [1.265, 3.242, 20.479], [7.112, 7.084, 18.796], [3.156, 1.036, 12.854], [6.518, 1.834, 20.96], [10.018, 3.207, 22.432], [3.015, 8.458, 22.429], [6.517, 0.398, 22.486], [3.018, 0.4, 22.488], [4.767, 0.719, 20.668], [8.267, 3.242, 20.476], [8.365, 3.86, 17.829], [3.138, 2.153, 16.454], [5.495, 10.677, 15.009], [3.951, 5.672, 16.696], [8.147, 5.951, 17.476], [4.309, 7.514, 17.126], [7.544, 1.347, 12.174], [1.267, 9.747, 22.059], [8.268, 9.746, 22.057], [10.018, 0.397, 22.488], [4.508, 3.58, 17.489], [6.782, 2.132, 18.859], [4.0, 9.273, 15.059], [8.238, 9.117, 15.227], [1.912, 6.48, 16.291], [8.268, 0.717, 20.67], [0.98, 5.051, 15.405], [6.433, 3.195, 17.158], [10.017, 8.455, 22.426], [0.987, 4.651, 18.838], [6.342, 5.22, 16.792], [8.269, 4.5, 22.056], [10.33, 9.591, 18.49], [10.016, 5.649, 22.486], [6.308, 9.748, 18.763], [1.268, 4.499, 22.063], [9.764, 1.932, 18.857], [6.516, 3.21, 22.428], [8.625, 7.759, 16.783], [1.268, 0.716, 20.668], [1.27, 5.964, 20.67], [3.016, 3.209, 22.433], [10.019, 7.083, 20.957], [4.759, 8.494, 20.474], [10.055, 6.053, 18.819], [4.766, 5.968, 20.669], [10.296, 9.84, 15.3], [0.783, 5.364, 13.422], [9.56, 3.667, 16.693], [2.153, 8.933, 16.186], [4.862, 8.116, 15.725], [4.472, 6.474, 14.83], [3.898, 3.476, 18.931], [1.224, 9.348, 19.078], [6.299, 8.813, 15.673], [1.613, 0.948, 16.628], [8.348, 2.721, 18.945], [8.085, 2.428, 14.274], [2.658, 9.452, 18.524], [1.712, 10.481, 13.448], [9.42, 2.289, 15.981], [7.482, 10.756, 14.455], [0.364, 10.222, 13.955], [0.652, 3.788, 17.162]]}, "run_times": ["melt and quench of 2 cells with the learned potential PET-MAD, 64 runs (160 atoms): 3,147 to 11,234 s each on 4 vCPUs (AMD EPYC, Intel Xeon).", "r²SCAN relaxation, 128 runs (160 atoms): 100 to 1,109 s each on 16 vCPUs (AMD EPYC, Intel Xeon).", "HSE06 single point, 4 runs (160 atoms): 388 to 697 s each on 16 vCPUs (AMD EPYC, Intel Xeon)."]}